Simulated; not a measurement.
{"material": "amorphous SiO₂/largely crystalline HfO₂ with an oxide layer of 50% Al and 50% La", "family": "dipole layers between amorphous silica and largely crystalline hafnia", "design": {"dopant": "Al", "codopant": "La", "share": 50}, "added_cations_1e14_per_cm2": {"Al": 3.63, "La": 3.63}, "method": "Learned potentials made this structure. NEP89 quenched the two films, and PET-MAD relaxed them, and then, with every mass set to 25 u, melted the middle of the stack at 5000 K, held it at 3200 K for 4.5 ps, cooled it to 1400 K in 9 ps and then to 100 K, and relaxed it. r²SCAN at 500 eV (PAW, Γ point, dipole correction) then relaxed it for up to 12 steps, towards 0.12 eV/Å. Atoms tagged 0 stayed where the potentials put them, and those tagged 2 moved as one body. The undoped stacks' and crystalline oxides' values were calculated beforehand in the DFT code, with the same PAW files. A threshold shift is the vacuum step of a blank, which is the same stack with a layer of HfO₂, less this stack's.", "check_against_measurements": "This method missed its check: for six elements, differences between mean shifts were 0.32 V off, where 0.25 was allowed and predicting no change gives 0.44. That supports a large change's direction, and not its size. The other quantities are unchecked. Measured with Al alone, in other stacks: +40 mV for each 10¹⁴/cm² (Suarez-Segovia et al., IEEE Electron Device Letters), and +0.12 V for 0.56 nm of its oxide (Zheng et al., IEEE Transactions on Electron Devices, 2022).", "limits": "There is no silicon channel, gate metal or fixed charge, and the layer was put at the interface by hand. The potentials have no explicit long-range electrostatics. PET-MAD's energies favour large dipoles more than r²SCAN's do, so it probably exaggerates differences between layers. The slab's free faces can set its gap. The melt's height is fixed by an assumed volume for each oxide, which the added thickness mostly repeats.", "note": "This is one small glass. Its step scatters from glass to glass by 0.6 to 1.2 V, depending on the layer, so only the mean of many is a prediction. A state's shares are as the DFT code divides it among the atoms, and another division would give other shares.", "zero_of_the_shifts": "The blank only adds HfO₂ to HfO₂, which should shift nothing, yet its vacuum step lies 0.26 ± 0.05 V from that of the stack with no layer, for an unknown cause. So the zero of these shifts is unsure by about that much, and those from the blank were mostly more negative than the measured ones.", "threshold_shift_of_all_cells_V": {"mean": -0.405, "standard_error": 0.08, "cells": 128, "mean_from_the_stack_with_no_layer": -0.14}, "r2SCAN": {"vacuum_step_hafnia_less_silica_eV": 0.665, "slab_gap_eV": 2.911, "highest_filled_state_shares": {"O": 0.95, "Si": 0.0, "Hf": 0.05, "La": 0.0, "Al": 0.0}, "lowest_empty_state_shares": {"O": 0.44, "Si": 0.02, "Hf": 0.07, "La": 0.46, "Al": 0.01}, "threshold_shift_V": -2.589, "largest_force_left_eV_per_angstrom": 0.076, "dopants": {"Al": {"effective_coordination_number": 4.17, "oxygen_bond_angstrom": 1.773, "share_of_its_oxygens_on_Si": 0.27, "share_of_its_oxygens_on_Hf": 0.67}, "La": {"effective_coordination_number": 4.85, "oxygen_bond_angstrom": 2.41, "share_of_its_oxygens_on_Si": 0.22, "share_of_its_oxygens_on_Hf": 0.72}}, "Si_O_Si_bridges": 44, "oxygens_on_one_Si": 8, "O_O_bonds": 0}, "structure_from_the_learned_potentials": {"cell_angstrom": [10.5, 10.5, 29.0], "elements": "O O O O O Si O Si O O O O Si O Si O Si O Si O O O O Si O Si Si Si O Si O O O Si O Si Si O Si Si O O Si O O Si O Si O O O O O O O Si Si O O O O Si O O O O O O Si O O Si O O O O Hf O Hf Hf Hf Hf O O O O O O O Hf O O O O O O Hf O Hf Hf O O O O O O Hf O O O O Hf O Hf O O O Hf O Hf O O O O Hf O O O O O Hf Hf Hf O O Hf Hf O O Hf O Hf Hf Hf O O La O O Al La O O La Al Al La O O O O O Al O", "tags": "11101000101010011001111111101001000111111101001000110011101000000100001011211122222121222121112122121111212211212121222222112212221211111211211211111111111111111111", "positions_angstrom": [[5.014, 1.408, 10.375], [2.42, 7.579, 9.827], [6.241, 3.722, 11.122], [7.817, 4.798, 8.015], [1.58, 2.478, 12.322], [1.522, 1.25, 6.264], [5.402, 3.393, 7.758], [4.64, 0.647, 6.395], [6.852, 8.104, 11.811], [2.52, 8.545, 5.444], [4.066, 4.027, 9.834], [1.077, 5.396, 6.745], [4.866, 0.085, 9.437], [9.558, 6.74, 7.976], [8.636, 4.002, 6.859], [9.681, 0.769, 9.292], [3.374, 7.33, 11.126], [3.071, 0.876, 6.15], [10.462, 2.067, 8.618], [4.877, 7.201, 10.513], [3.026, 8.608, 12.134], [9.402, 5.336, 10.237], [2.97, 2.282, 14.617], [9.409, 5.413, 11.86], [9.74, 1.465, 11.778], [1.888, 9.771, 12.413], [6.334, 7.88, 10.272], [1.106, 8.886, 6.162], [10.246, 6.572, 12.546], [4.436, 5.568, 5.763], [0.708, 10.421, 5.701], [0.464, 2.898, 9.941], [4.964, 9.688, 5.762], [10.241, 6.297, 6.557], [1.336, 2.779, 5.659], [7.891, 9.199, 12.396], [4.842, 2.966, 10.822], [8.922, 9.532, 11.184], [2.927, 2.043, 13.044], [9.96, 0.184, 10.791], [3.238, 6.114, 12.179], [7.89, 5.362, 12.44], [2.011, 4.146, 6.291], [0.994, 10.154, 11.09], [1.316, 8.785, 7.788], [4.153, 4.334, 8.243], [3.033, 0.412, 12.838], [5.995, 3.208, 6.234], [0.04, 7.7, 5.779], [4.352, 5.691, 7.384], [10.12, 4.021, 12.296], [8.563, 8.678, 13.756], [7.597, 3.036, 6.128], [9.241, 5.176, 5.889], [3.322, 10.017, 9.534], [0.217, 2.744, 11.548], [6.8, 4.152, 12.584], [9.753, 3.099, 7.6], [7.396, 6.922, 9.485], [5.626, 4.54, 5.369], [3.855, 8.33, 7.683], [4.02, 8.399, 6.053], [4.667, 7.1, 5.317], [5.421, 1.825, 5.63], [1.115, 1.322, 7.809], [5.972, 9.404, 9.709], [2.792, 3.655, 7.644], [5.012, 0.698, 7.98], [2.661, 8.774, 8.705], [3.067, 4.83, 5.249], [4.1, 2.836, 12.266], [8.626, 5.834, 8.945], [0.724, 4.162, 15.577], [8.091, 6.099, 17.667], [2.269, 2.071, 23.75], [3.234, 8.858, 15.528], [4.028, 0.961, 19.282], [2.735, 4.88, 17.643], [7.519, 8.468, 23.323], [2.267, 5.882, 22.227], [0.519, 8.47, 23.325], [0.519, 3.218, 23.325], [7.519, 6.995, 21.935], [7.809, 1.187, 17.745], [0.518, 9.72, 21.74], [0.42, 9.094, 18.534], [0.519, 1.747, 21.935], [5.77, 7.324, 23.749], [0.519, 4.47, 21.742], [4.581, 4.541, 18.612], [9.267, 9.762, 23.696], [6.446, 3.481, 18.64], [0.338, 6.058, 18.102], [3.798, 2.826, 19.164], [9.268, 2.071, 23.748], [0.361, 0.309, 16.47], [4.019, 8.468, 23.326], [7.518, 1.746, 21.934], [6.161, 2.233, 16.711], [5.768, 5.882, 22.227], [5.719, 5.668, 19.926], [2.073, 5.621, 20.007], [9.315, 0.828, 20.009], [0.299, 7.998, 16.015], [2.268, 7.322, 23.751], [7.888, 8.553, 18.926], [5.768, 0.633, 22.224], [9.268, 7.322, 23.75], [5.941, 0.866, 20.084], [5.093, 6.066, 17.147], [4.016, 4.468, 21.744], [9.456, 7.745, 17.962], [7.518, 9.719, 21.739], [2.688, 3.802, 15.916], [4.017, 9.718, 21.742], [2.206, 0.691, 20.194], [2.266, 9.763, 23.699], [2.268, 0.633, 22.225], [0.519, 6.996, 21.936], [9.269, 0.634, 22.224], [5.768, 2.072, 23.75], [5.768, 4.514, 23.701], [7.584, 3.527, 16.043], [9.35, 5.923, 20.118], [7.518, 3.218, 23.325], [4.019, 1.746, 21.936], [0.597, 2.66, 18.536], [4.018, 6.995, 21.939], [7.516, 4.469, 21.742], [2.266, 4.513, 23.702], [7.6, 5.196, 19.418], [9.269, 5.883, 22.226], [0.643, 0.648, 19.066], [5.76, 8.631, 16.5], [8.54, 9.034, 16.533], [9.819, 9.683, 15.02], [7.662, 1.909, 19.677], [9.268, 4.512, 23.698], [2.912, 7.655, 17.685], [1.824, 9.309, 16.892], [5.769, 9.764, 23.698], [0.312, 4.496, 19.611], [6.974, 9.698, 17.652], [4.019, 3.218, 23.326], [4.645, 3.488, 16.627], [6.977, 10.493, 12.794], [4.967, 9.588, 14.24], [7.478, 2.895, 13.253], [3.0, 5.283, 14.7], [2.052, 6.322, 18.399], [9.71, 2.566, 16.387], [8.862, 3.555, 19.415], [4.921, 7.138, 14.597], [6.807, 5.782, 15.728], [7.46, 1.317, 13.87], [4.252, 5.842, 13.592], [0.873, 6.33, 14.43], [0.907, 9.452, 13.653], [6.164, 1.05, 15.068], [8.969, 0.98, 14.695], [5.281, 0.588, 17.653], [2.577, 0.315, 17.875], [4.32, 7.556, 16.441], [5.672, 4.822, 13.55]]}, "structure_after_r2SCAN": {"cell_angstrom": [10.5, 10.5, 29.0], "elements": "O O O O O Si O Si O O O O Si O Si O Si O Si O O O O Si O Si Si Si O Si O O O Si O Si Si O Si Si O O Si O O Si O Si O O O O O O O Si Si O O O O Si O O O O O O Si O O Si O O O O Hf O Hf Hf Hf Hf O O O O O O O Hf O O O O O O Hf O Hf Hf O O O O O O Hf O O O O Hf O Hf O O O Hf O Hf O O O O Hf O O O O O Hf Hf Hf O O Hf Hf O O Hf O Hf Hf Hf O O La O O Al La O O La Al Al La O O O O O Al O", "tags": "11101000101010011001111111101001000111111101001000110011101000000100001011211122222121222121112122121111212211212121222222112212221211111211211211111111111111111111", "positions_angstrom": [[5.033, 1.426, 10.362], [2.433, 7.577, 9.814], [6.255, 3.783, 11.01], [7.817, 4.798, 8.015], [1.61, 2.543, 12.325], [1.522, 1.25, 6.264], [5.402, 3.393, 7.758], [4.64, 0.647, 6.395], [6.888, 8.133, 11.787], [2.52, 8.545, 5.444], [4.045, 4.036, 9.824], [1.077, 5.396, 6.745], [4.875, 0.095, 9.44], [9.558, 6.74, 7.976], [8.636, 4.002, 6.859], [9.674, 0.774, 9.27], [3.412, 7.372, 11.102], [3.071, 0.876, 6.15], [10.462, 2.067, 8.618], [4.908, 7.201, 10.483], [3.131, 8.702, 12.038], [9.449, 5.325, 10.193], [3.03, 2.369, 14.61], [9.471, 5.423, 11.822], [9.805, 1.428, 11.761], [1.963, 9.82, 12.342], [6.36, 7.894, 10.263], [1.106, 8.886, 6.162], [10.346, 6.561, 12.479], [4.436, 5.568, 5.763], [0.708, 10.421, 5.701], [0.487, 2.89, 9.928], [4.964, 9.688, 5.762], [10.241, 6.297, 6.557], [1.336, 2.779, 5.659], [7.963, 9.212, 12.346], [4.862, 2.99, 10.8], [9.004, 9.484, 11.121], [2.962, 2.107, 13.046], [10.014, 0.166, 10.751], [3.259, 6.203, 12.194], [7.932, 5.434, 12.335], [2.011, 4.146, 6.291], [1.068, 10.18, 11.006], [1.316, 8.785, 7.788], [4.153, 4.334, 8.243], [3.053, 0.482, 12.811], [5.995, 3.208, 6.234], [0.04, 7.7, 5.779], [4.352, 5.691, 7.384], [10.091, 3.995, 12.258], [8.629, 8.718, 13.71], [7.597, 3.036, 6.128], [9.241, 5.176, 5.889], [3.331, 10.026, 9.508], [0.242, 2.738, 11.539], [6.847, 4.221, 12.464], [9.753, 3.099, 7.6], [7.413, 6.933, 9.47], [5.626, 4.54, 5.369], [3.855, 8.33, 7.683], [4.02, 8.399, 6.053], [4.667, 7.1, 5.317], [5.421, 1.825, 5.63], [1.115, 1.322, 7.809], [5.98, 9.415, 9.699], [2.792, 3.655, 7.644], [5.012, 0.698, 7.98], [2.661, 8.774, 8.705], [3.067, 4.83, 5.249], [4.139, 2.87, 12.243], [8.626, 5.834, 8.945], [0.898, 4.334, 15.462], [8.298, 6.259, 17.462], [2.471, 2.437, 23.557], [3.327, 8.937, 15.363], [4.218, 1.133, 19.142], [2.933, 5.074, 17.557], [7.721, 8.835, 23.13], [2.469, 6.249, 22.035], [0.721, 8.836, 23.133], [0.721, 3.584, 23.132], [7.721, 7.362, 21.742], [7.938, 1.375, 17.612], [0.72, 10.086, 21.548], [0.575, 9.289, 18.408], [0.721, 2.113, 21.742], [5.972, 7.69, 23.556], [0.721, 4.836, 21.55], [4.78, 4.792, 18.554], [9.469, 10.129, 23.503], [6.658, 3.783, 18.486], [0.556, 6.231, 17.933], [4.044, 2.989, 18.874], [9.47, 2.437, 23.556], [0.54, 0.438, 16.245], [4.221, 8.835, 23.133], [7.72, 2.112, 21.742], [6.288, 2.377, 16.56], [5.97, 6.248, 22.034], [5.924, 5.97, 19.79], [2.286, 5.892, 19.867], [9.499, 1.116, 19.837], [0.397, 8.127, 15.939], [2.47, 7.688, 23.558], [7.993, 8.654, 18.828], [5.97, 0.999, 22.032], [9.47, 7.688, 23.558], [6.146, 1.162, 19.898], [5.262, 6.281, 17.1], [4.218, 4.834, 21.551], [9.62, 7.888, 17.896], [7.72, 10.086, 21.546], [2.855, 3.943, 15.898], [4.219, 10.085, 21.549], [2.389, 1.072, 20.023], [2.468, 10.13, 23.506], [2.47, 1.0, 22.033], [0.721, 7.363, 21.743], [9.471, 1.0, 22.031], [5.97, 2.439, 23.557], [5.97, 4.88, 23.508], [7.772, 3.586, 15.859], [9.559, 6.271, 19.89], [7.72, 3.584, 23.133], [4.221, 2.112, 21.743], [0.768, 2.839, 18.317], [4.22, 7.361, 21.746], [7.718, 4.836, 21.549], [2.468, 4.879, 23.509], [7.794, 5.472, 19.288], [9.471, 6.249, 22.033], [0.822, 0.834, 18.96], [5.86, 8.86, 16.398], [8.678, 9.24, 16.482], [9.905, 9.774, 14.932], [7.854, 2.192, 19.498], [9.47, 4.878, 23.506], [3.097, 7.862, 17.57], [1.96, 9.471, 16.762], [5.971, 10.13, 23.506], [0.498, 4.724, 19.441], [7.12, 9.853, 17.582], [4.221, 3.584, 23.134], [4.899, 3.771, 16.397], [7.092, 10.548, 12.683], [5.101, 9.711, 14.174], [7.539, 2.947, 13.066], [3.17, 5.425, 14.692], [2.248, 6.535, 18.262], [9.901, 2.676, 16.196], [9.082, 3.842, 19.314], [5.096, 7.252, 14.51], [6.904, 5.769, 15.646], [7.567, 1.398, 13.733], [4.375, 5.962, 13.549], [1.071, 6.494, 14.356], [0.971, 9.436, 13.541], [6.261, 1.198, 14.917], [9.066, 1.056, 14.55], [5.418, 0.765, 17.496], [2.75, 0.434, 17.754], [4.479, 7.714, 16.336], [5.722, 4.876, 13.426]]}, "run_times": ["melt and quench of 2 cells with the learned potential PET-MAD, 64 runs (164 atoms): 2,289 to 4,539 s each on 4 vCPUs (AMD EPYC, Intel Xeon).", "r²SCAN relaxation, 128 runs (164 atoms): 127 to 995 s each on 16 vCPUs (AMD EPYC, Intel Xeon).", "HSE06 single point, 4 runs (164 atoms): 463 to 758 s each on 16 vCPUs (AMD EPYC)."]}